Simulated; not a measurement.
{"formula": "Cu3Au2Al2", "space_group": "C2/m", "property": "orbital make-up of the electronic states", "method": {"name": "r²SCAN, with Löwdin's projections of the states", "program": "our DFT code", "known_error": "In our tests on 61 crystals, our DFT code and VASP agreed within 0.05 eV on a centre and 1 point on a share nine times in ten, but another choice of orbitals often changes a share by 10 to 60% of itself, and typically moves a centre by 0.1 eV, or by 0.3 for an early metal's d and 0.7 for a metal's p."}, "notes": ["Our DFT code projects the states on free atoms' orbitals, made orthogonal by Löwdin's method, and our own script averages over energy, so counts and shares are approximate.", "A shell's centre is the mean energy of the middle 80% of its filled states, over all its element's atoms, and its marks are the means around their 10% and 90% points. Its count includes its share of the bonds, so a formally empty shell has one too.", "Energies are from the Fermi level, and states are counted down to −12 eV, or −17 for Al 3p. A shell may have gaps between its marks, so its centre is a mean and needn't be a level. Weight in a distant band can pull a mark far out, and the centre too.", "Densities of states are of both spins, and are converged to about 5%, except beside narrow peaks and in dips. Those at the Fermi level are averaged over about 0.1 eV, so beside a steep edge they take in its tail.", "The rest of the states lies in shells that aren't named, such as most elements' outer s, or in no orbital, as between the atoms. Most metals' empty p shells aren't projected on, so their neighbours' counts and shares take in part of that weight.", "These states are calculated without spin–orbit coupling, which would split Au 5d."], "values": {"filled_shells": {"Cu 3d": {"electrons_per_atom": 9.8, "centre_eV": -3.05, "lower_mark_eV": -4.5, "upper_mark_eV": -2.1}, "Au 5d": {"electrons_per_atom": 9.6, "centre_eV": -5.88, "lower_mark_eV": -7.2, "upper_mark_eV": -3.5}, "Al 3p": {"electrons_per_atom": 2.5, "centre_eV": -4.62, "lower_mark_eV": -8.7, "upper_mark_eV": -0.7}}, "states_at_the_fermi_level_per_eV_per_atom": 0.26, "mean_states_per_eV_per_atom_in_ranges_from_the_fermi_level": {"−1.5 to 0 eV": 0.32, "−0.3 to 0 eV": 0.28, "0 to 0.3 eV": 0.21, "0 to 1.5 eV": 0.22}, "shares_at_the_fermi_level_percent": {"Al 3p": 38, "Cu 3d": 16, "Au 5d": 9, "the rest": 37}, "states_at_the_fermi_level_per_eV_per_atom_of_its_element": {"Cu 3d": 0.099, "Au 5d": 0.083, "Al 3p": 0.34}}, "structure": {"cell": {"a": 8.922, "b": 3.488, "c": 6.37, "beta": 95.68}, "sites": [["Cu", "2a", 0, 0, 0], ["Cu", "4i", 0.3001, 0, 0.8779], ["Au", "4i", 0.4112, 0, 0.2911], ["Al", "4i", 0.1345, 0, 0.3937]], "relaxed_in": "r²SCAN", "starting_structure": "a calculated one from the Alexandria database"}, "ground_state": {"method": "r²SCAN", "program": "our DFT code", "energy_above_hull_meV_per_atom": 58, "magnetic_order": "none"}, "notes_on_the_results": {"notes": ["Within 1.5 eV of the Fermi level the density of states, per eV and atom and averaged over about 0.1 eV, is highest (0.41) at the lower end of that range. Within 1.5 eV of the Fermi level it is lowest (0.16) at +0.55 eV."]}, "run_times": {"this_property": ["Our DFT code, r²SCAN single point with density of states (7 atoms, 726 k-points, 4,400-point k-mesh for the density of states): 32 s on 16 vCPUs (AMD EPYC)."]}}